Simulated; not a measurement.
{"formula": "In2AsP", "space_group": "R3m", "property": "dielectric response", "method": {"name": "r²SCAN perturbation theory for the field, and r²SCAN+rVV10 finite displacements for the vibrations, at 0 K", "program": "our DFT code", "known_error": "In our tests against measurements, in r²SCAN, electronic permittivities of main-group and closed-shell compounds were typically 4% too high (65 crystals), and static ones under 20 were 4% off (85, mostly measured at room temperature)."}, "notes": ["In our tests on crystals that have gaps under 1.5 eV and no Pb or Bi, the electronic permittivity was up to 40% off.", "The indices and the reflectance, at normal incidence, hold well below the gap and above the vibrations, and the polarisability is by Clausius and Mossotti's relation. A single permittivity is a mean over directions, and the single index and the reflectance follow from the mean electronic permittivity. The principal indices are listed lowest first, and the birefringence is their spread.", "Tensors have x along a and y in the plane of a and b, and a Born tensor is that of the atom at its site's listed position, with a row for each direction of the field. An element's sites are numbered in the structure's order.", "The listed frequencies are harmonic, at Γ and transverse, with each degenerate set given once. Stability away from Γ wasn't calculated.", "The static permittivity is for a cell that keeps its shape, so it leaves out any part from a piezoelectric strain."], "caution": "Some of these results are doubtful; see the notes after them.", "structure": {"cell": {"a": 4.23, "c": 20.728}, "sites": [["In", "3a", 0, 0, 0], ["In", "3a", 0, 0, 0.4955], ["As", "3a", 0, 0, 0.6224], ["P", "3a", 0, 0, 0.1231]], "relaxed_in": "r²SCAN+rVV10", "starting_structure": "a calculated one from the Alexandria database"}, "values": {"static_permittivity": 14.0, "electronic_permittivity": 11.1, "ionic_permittivity": 2.89, "refractive_index": 3.33, "principal_refractive_indices": [3.313, 3.334, 3.334], "birefringence": 0.021, "reflectance_below_the_gap": 0.289, "electronic_polarisability_Å3_per_formula_unit": 19.7, "static_permittivity_tensor": [[14.0, 0, 0], [0, 14.0, 0], [0, 0, 13.9]], "electronic_permittivity_tensor": [[11.1, 0, 0], [0, 11.1, 0], [0, 0, 11.0]], "born_charges_e": [{"site": "In1", "mean": 2.53, "tensor": [[2.56, 0, 0], [0, 2.56, 0], [0, 0, 2.46]]}, {"site": "In2", "mean": 2.63, "tensor": [[2.59, 0, 0], [0, 2.59, 0], [0, 0, 2.69]]}, {"site": "As", "mean": -2.44}, {"site": "P", "mean": -2.71, "tensor": [[-2.71, 0, 0], [0, -2.71, 0], [0, 0, -2.72]]}], "infrared_active_frequencies_cm-1": [47, 160, 216, 221, 293, 309], "permittivity_that_each_adds": [0.0, 0.0, 0.52, 0.91, 1.02, 0.44], "other_optical_frequencies_cm-1": [], "highest_polar_longitudinal_frequency_cm-1": 329}, "ground_state": {"method": "r²SCAN+rVV10", "program": "our DFT code", "energy_above_hull_meV_per_atom": 6, "magnetic_order": "none"}, "repeats": [{"of": "the dielectric response", "report": ["The electronic permittivity wasn't repeated. In r²SCAN+rVV10 the least direct gap is only 0.52 eV, and under 1 eV VASP's response needs more k-points than we give it time for. The repeat of the ions' part gave nothing.", "The Born charges weren't repeated either, so only the lowest and highest transverse frequencies count as repeated.", "VASP calculated the vibrations at Γ from displacements in r²SCAN+rVV10, for the crystal as our DFT code relaxed it.", "Optical vibrations at Γ in cm⁻¹, each with the element that has the largest share of its kinetic energy: 47 (×2, 75% In), 160 (95% In), 216 (74% As), 221 (×2, 62% As), 293 (×2, 81% P), 309 (89% P). In a polar crystal these are the transverse frequencies."], "run_times": {"this_calculation": ["Our DFT code, r²SCAN+rVV10 finite-difference Γ-point phonons with their ground state (4 atoms, 1,372 k-points): 41 s on 16 vCPUs (AMD EPYC)."]}}], "notes_on_the_results": {"notes": ["The least direct gap is only 0.52 eV in r²SCAN, whose gaps are usually too narrow, so the electronic permittivity and the figures that follow from it may be too large. In our tests r²SCAN's ε∞ was 7% above measurement in GaAs, but 29% in Cu₂O, whose band edge has d states.", "Of the 2.89 that the ions add to the mean permittivity, 1.02 comes from the vibration at 293 cm⁻¹ (kinetic energy 81% P and 19% In), 0.91 from that at 221 cm⁻¹ (62% As and 38% In) and 0.52 from that at 216 cm⁻¹ (74% As and 26% In). The polar vibrations' mean frequency, weighted by what each adds and taken over inverse squares, is 250 cm⁻¹.", "The lowest optical vibration's kinetic energy is 75% In and 15% As, and the highest one's 89% P.", "The remaining notes are on the crystal's structure and ground state.", "At its size, the gap in r²SCAN+rVV10 is typically 20 to 40% too narrow, by our tests, and can be under half the real one."]}, "run_times": {"this_property": ["Our DFT code, r²SCAN+rVV10 finite-difference Γ-point phonons with their ground state (4 atoms, 392 k-points): 22 s on 16 vCPUs (AMD EPYC).", "Our DFT code, r²SCAN DFPT permittivity and Born charges with their ground state (4 atoms, 392 k-points, 392-point k-mesh for the density and further k-points of its own for the field's response): 36 s on 16 vCPUs (AMD EPYC).", "Together these used 15 vCPU-minutes."]}}